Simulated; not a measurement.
{"series": "Capture at the levels of P_Al in wurtzite AlN", "what_changes": "the charge", "about": "These values are gathered from the members' own records, and the series may have further members that aren't given here. A pair of members is compared in the methods that have both. The methods disagree on it if two put it in opposite orders, each by more than any stated margin, and it's otherwise too close to tell if one is within that margin. Signs are counted likewise. A percentage is null where the mean size is within the margin. Agreement between methods doesn't show that they're right.", "quantities": [{"quantity": "the level above the valence band, in eV", "methods_and_checks": ["DFT, in supercells of 120 to 224 sites, with the screened hybrid HSE06, r²SCAN with 1/ε∞ of exact exchange (DD-r²SCAN), the middle-range hybrid HISS and plain r²SCAN. Each has its own band edges and its own curves, along the line between the two charges' minima. A small v is a vacancy. HSE06's levels passed their lab check, missing 55 measured ones, mostly in Si, Ge and GaN, by 0.13 eV on average (10% of the gap), while HISS's and r²SCAN's failed it. HSE06's differences within a host missed by 0.14 eV, nearly their own mean size, its only three in oxides were about 0.4 eV too shallow, and no gate oxide or silicon nitride was checked."], "members": [{"member": "(+2/+1)", "note": "+1 is never the stable charge.", "HSE06": 4.74, "DD-r²SCAN": 5.25, "HISS": 5.38, "r²SCAN": 4.05}, {"member": "(0/-1)", "note": "-1 is never the stable charge.", "HSE06": 4.92, "DD-r²SCAN": 5.36, "HISS": 5.46, "r²SCAN": 4.23}, {"member": "(-1/-2)", "note": "-1 is never the stable charge.", "HSE06": 4.51, "DD-r²SCAN": 5.07, "HISS": 5.01}, {"member": "(-3/-4)", "note": "-3 is never the stable charge. Its own record has further notes. It's outside the gap in r²SCAN.", "HSE06": 5.46, "DD-r²SCAN": 6.04, "HISS": 5.98, "r²SCAN": 4.98}]}, {"quantity": "the mean of the two charges' relaxation energies, in eV", "methods_and_checks": ["DFT, in supercells of 120 to 224 sites, with the screened hybrid HSE06, r²SCAN with 1/ε∞ of exact exchange (DD-r²SCAN), the middle-range hybrid HISS and plain r²SCAN. Each has its own band edges and its own curves, along the line between the two charges' minima. A small v is a vacancy. These missed their lab check: 20 in HSE06, mostly in GaN, were too large by 0.17 eV on average (53% of their mean), as an offset and not a factor, though changes within a host were good to 28%."], "members": [{"member": "(+2/+1)", "note": "+1 is never the stable charge. HSE06's, DD-r²SCAN's, HISS's and r²SCAN's rest on an extended curve.", "HSE06": 1.73, "DD-r²SCAN": 1.77, "HISS": 1.77, "r²SCAN": 1.74}, {"member": "(0/-1)", "note": "-1 is never the stable charge. HSE06's and r²SCAN's rest on an extended curve.", "HSE06": 1.78, "DD-r²SCAN": 1.89, "HISS": 1.97, "r²SCAN": 1.73}, {"member": "(-1/-2)", "note": "-1 is never the stable charge.", "HSE06": 0.93, "DD-r²SCAN": 0.98, "r²SCAN": 0.9}, {"member": "(-3/-4)", "note": "-3 is never the stable charge. Its own record has further notes.", "HSE06": 0.87, "DD-r²SCAN": 0.91, "HISS": 0.94, "r²SCAN": 0.81}]}, {"quantity": "the classical barrier to capturing an electron, in eV, where the level is in the gap and the curves give one under 2.5", "methods_and_checks": ["DFT, in supercells of 120 to 224 sites, with the screened hybrid HSE06, r²SCAN with 1/ε∞ of exact exchange (DD-r²SCAN), the middle-range hybrid HISS and plain r²SCAN. Each has its own band edges and its own curves, along the line between the two charges' minima. A small v is a vacancy. These missed their lab check: half of 16 in HSE06 were 0.12 to 2.3 eV where the measured activation energy is under 0.09, so a high one doesn't show that the real capture is slow."], "members": [{"member": "(+2/+1)", "note": "+1 is never the stable charge. HSE06's, DD-r²SCAN's, HISS's and r²SCAN's rest on an extended curve.", "HSE06": 0.08, "DD-r²SCAN": 0.0, "HISS": 0.01, "r²SCAN": 0.09}, {"member": "(0/-1)", "note": "-1 is never the stable charge. DD-r²SCAN's and HISS's rest on an extended curve.", "DD-r²SCAN": 0.08}, {"member": "(-1/-2)", "note": "-1 is never the stable charge.", "HSE06": 0.0, "DD-r²SCAN": 0.08, "HISS": 0.08, "r²SCAN": 0.0}, {"member": "(-3/-4)", "note": "-3 is never the stable charge. Its own record has further notes.", "DD-r²SCAN": 0.03, "HISS": 0.03}]}]}